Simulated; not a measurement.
{"formula": "K4AsBr", "space_group": "I4_1/amd", "property": "electric field gradients and quadrupole couplings", "method": {"name": "r²SCAN+rVV10", "program": "dft", "known_error": "In our tests on 74 crystals, 83 quadrupole couplings of various elements lay typically 10% from the measured ones, and within 25% four times in five, though small ones can be far off."}, "notes": ["The gradients are for atoms at rest. Vzz is the tensor's principal value of largest size. A coupling is the size of eQVzz/h, for the isotope's tabulated quadrupole moment Q (Stone, IAEA, INDC(NDS)-0833, 2021)."], "caution": "The crystal's structure or ground state is in some doubt; see the notes after the results.", "values": {"sites": {"K": {"Vzz_1e21_V_per_m2": -2.93, "asymmetry": 0.39, "isotope": "39K", "quadrupole_coupling_size_MHz": 4.28, "highest_NQR_line_MHz": 2.19}, "As": {"Vzz_1e21_V_per_m2": -1.97, "asymmetry": 0.0, "isotope": "75As", "quadrupole_coupling_size_MHz": 14.8, "highest_NQR_line_MHz": 7.39}, "Br": {"Vzz_1e21_V_per_m2": 0.5, "asymmetry": 0.0, "Vzz_axis": "along c", "isotope": "79Br", "quadrupole_coupling_size_MHz": 3.73, "highest_NQR_line_MHz": 1.86}}}, "structure": {"origin_choice": 2, "cell": {"a": 7.785, "c": 15.768}, "sites": [["K", "16f", 0.2329, 0, 0], ["As", "4a", 0, 0.75, 0.125], ["Br", "4b", 0, 0.25, 0.375]], "relaxed_in": "r²SCAN+rVV10", "starting_structure": "a calculated one from the Alexandria database"}, "ground_state": {"method": "r²SCAN+rVV10", "program": "dft", "energy_above_hull_meV_per_atom": 34, "magnetic_order": "none"}, "notes_on_the_results": {"notes": ["By Löwdin's projections, Br's p orbital along the axis of Vzz holds 1.92 electrons, and the two across it 1.92 each on average. These counts move charge from anions to cations, so they compare only between sites with like neighbours, and to about 0.03 electron. In our tests an imbalance of under 0.2 electron followed the gradient poorly.", "The remaining notes are on the crystal's structure and ground state.", "In r²SCAN+rVV10, a gap as narrow as this crystal's is often half the real one, or less."]}, "run_times": {"this_property": ["r²SCAN+rVV10 single point with electric field gradients (12 atoms, 75 k-points): 20 s on 4 vCPUs (Intel Xeon).", "r²SCAN+rVV10 single point (12 atoms, 75 k-points): 24 s on 4 vCPUs (Intel Xeon).", "Together these used 2.9 vCPU-minutes."]}}